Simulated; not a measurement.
{"formula": "BaCu(CO3)F2", "space_group": "P6_3/m", "property": "band gap", "method": {"name": "HSE06, without phonons or spin–orbit coupling", "program": "dft", "known_error": "In our tests on nine magnetic oxides of copper, HSE06's gap was always wider than the measured one, by 1.4 eV on average."}, "notes": ["The least direct gap is taken within one spin.", "Excitations within a partly filled d shell can absorb light far below this gap.", "The remaining notes are on the crystal's structure and ground state.", "r²SCAN can choose the wrong magnetic order, or give one to a crystal that really has none."], "caution": "The crystal's structure or ground state is in some doubt; see the notes after the results.", "structure": {"cell": {"a": 4.913, "c": 9.475}, "sites": [["Ba", "2b", 0, 0, 0], ["Cu", "2c", "1/3", "2/3", 0.25], ["C", "2d", "2/3", "1/3", 0.25], ["O", "6h", 0.3805, 0.1075, 0.25], ["F", "4f", "1/3", "2/3", 0.0502]], "relaxed_in": "r²SCAN", "starting_structure": "a calculated one from the Open Quantum Materials Database"}, "values": {"band_gap_eV": 3.84, "gap_type": "indirect", "valence_top_at": "M", "conduction_bottom_at": "Γ", "least_direct_gap_eV": 3.95, "least_direct_gap_at": "M", "sizes_of_the_largest_moments_within_atomic_spheres_μB": {"Cu": 0.8}}, "ground_state": {"method": "r²SCAN", "program": "dft", "energy_above_hull_meV_per_atom": 8, "band_gap_eV": 1.26, "magnetic_order": "ferromagnetic", "kind_of_order_is_decided_in_this_method": false}, "notes_on_the_results": {"notes": ["Both edges belong to the minority spin.", "The remaining notes are on the crystal's structure and ground state.", "The crystal lies 8 meV per atom above another structure of this formula, a measured one (COD 1000394) in space group Pbcm.", "The magnetic order is undecided, since the lowest states are too close to rank with confidence."]}, "run_times": {"this_property": ["HSE06 single point with band energies (16 atoms, 75 k-points, bands at 5 k-points, spin-polarised): 56 s on 16 vCPUs (AMD EPYC)."]}}